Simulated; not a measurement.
{"formula": "Sr2InTaO6", "space_group": "P2_1/c", "property": "elastic stiffness", "method": {"name": "r²SCAN, from the stresses under strains of about 1% with the atoms relaxed, at 0 K", "program": "dft", "known_error": "In our tests of r²SCAN on semiconductors and insulators without moments, the bulk modulus was typically 6% from the measured one (167 crystals), and the shear modulus 4%, mostly too high (57)."}, "notes": ["The constants are the independent ones, in Voigt's notation, with x along a and y in the plane of a and b.", "The first three moduli are a polycrystal's, as Hill's means of Reuss's and Voigt's bounds, and they give the sound speeds and the Debye temperature. The hydrostatic bulk modulus is a single crystal's, in the limit of zero pressure. The minimum conductivity is Cahill's estimate of what vibrations alone would carry in the same solid fully disordered, at high temperature, and isn't the crystal's.", "An elastically stable crystal can still have unstable vibrations.", "The values leave out spin–orbit coupling.", "The remaining notes are on the crystal's structure and ground state.", "In a wide-gap oxide of Ti, V, Nb, Ta, Mo or W, the gap in r²SCAN is typically 0 to 15% below the measured edge of absorption, by our tests."], "structure": {"cell": {"a": 5.735, "b": 5.766, "c": 9.933, "beta": 125.19}, "sites": [["Sr", "4e", 0.2555, 0.0292, 0.7496], ["In", "2a", 0, 0, 0], ["Ta", "2d", 0.5, 0, 0.5], ["O", "4e", 0.1913, 0.0158, 0.2606], ["O", "4e", 0.2623, 0.7064, 0.0352], ["O", "4e", 0.3327, 0.2264, 0.0375]], "relaxed_in": "r²SCAN", "starting_structure": "a measured one from the Crystallography Open Database"}, "values": {"bulk_modulus_GPa": 161, "shear_modulus_GPa": 80.1, "young_modulus_GPa": 206, "poisson_ratio": 0.29, "elastically_stable": true, "elastic_constants_GPa": {"C11": 261, "C12": 116, "C13": 114, "C22": 258, "C23": 102, "C33": 269, "C44": 88.4, "C55": 82.6, "C66": 78.5, "C15": -1.1, "C25": 2.8, "C35": -3.4, "C46": 1.8}, "density_g_per_cm3": 7.01, "hydrostatic_bulk_modulus_GPa": 161, "bulk_modulus_bounds_GPa": [161, 161], "shear_modulus_bounds_GPa": [79.8, 80.3], "universal_anisotropy_index": 0.03, "bulk_over_shear_modulus": 2.02, "young_moduli_along_x_y_z_GPa": [189, 194, 206], "linear_compressibilities_along_x_y_z_per_TPa": [1.96, 2.18, 2.05], "longitudinal_sound_speed_km_per_s": 6.18, "transverse_sound_speed_km_per_s": 3.38, "mean_sound_speed_km_per_s": 3.77, "debye_temperature_K": 472, "minimum_lattice_thermal_conductivity_W_per_m_K": 1.3}, "ground_state": {"method": "r²SCAN", "program": "dft", "energy_above_hull_meV_per_atom": 0, "magnetic_order": "none"}, "run_times": {"this_property": ["r²SCAN relaxation in a fixed cell for the elastic constants, 6 runs (20 atoms, 72 k-points): from 21 s (4 steps) to 75 s (5 steps) on 4 vCPUs, summing to 4.4 min.", "r²SCAN relaxation in a fixed cell for the elastic constants (20 atoms, 72 k-points, 5 steps): 4 s on one H100 GPU.", "r²SCAN relaxation in a fixed cell for the elastic constants, 2 runs (20 atoms, 72 k-points): 6 s (1 step) and 20 s (5 steps) on 16 vCPUs.", "Together these used 25 vCPU-minutes and 4 s of an H100."]}}